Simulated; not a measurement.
{"formula": "Ba3SiO", "space_group": "Pm-3m", "property": "optical response and colour of a metal", "method": {"name": "r²SCAN+rVV10", "program": "dft", "known_error": "In our tests on 21 metals, its reflectance near 633 nm missed the measured one by 4 percentage points in the median, but by 19 to 28 in copper, TiN and AuAl₂, and in an earlier test by 38 in VN."}, "notes": ["The spectrum is that of independent particles, without local fields or spin–orbit coupling. The free electrons' damping isn't calculated, but taken as 0.1 eV. The transitions between bands are smeared by 0.1 eV, and their lifetimes, which would smooth peaks and dips, are left out.", "A reflectance is a flat surface's at normal incidence, and the colour is that of its mirror reflection in daylight. They and ε are means over polarisations. The film is free-standing and has that mean ε, and the sunlight is AM1.5G. The sphere is far smaller than the wavelength, and a value for a range is a mean over photon energy. The dip is the lowest clear local minimum from 390 to 750 nm, and its place is only rough."], "caution": "Some of these results are doubtful; see the notes after them.", "values": {"unscreened_plasma_energy_of_free_electrons_eV": null, "lowest_plasmon_eV": null, "interband_onset_eV": null, "reflectance_percent": {"450 nm": 32, "550 nm": 39, "633 nm": 40, "650 nm": 39}, "permittivity_at_633_nm": {"ε1": 6.6, "ε2": 12}, "dip_in_reflectance": {"wavelength_nm": 430, "reflectance_percent": 30}, "interband_ε2": {"0.5 eV": 15, "0.75 eV": 13, "1 eV": 11, "1.25 eV": 10, "1.5 eV": 11, "2 eV": 13, "3 eV": 7.4, "5 eV": 3.8}, "colour_CIELAB": {"L*": 69, "a*": -3, "b*": 9, "C*": 9}, "sunlight_absorbed_by_an_opaque_piece_percent": 62, "daylight_through_a_10_nm_film_percent": 38, "absorption_of_a_small_sphere_in_water_um2_per_um3": {"400 to 700 nm": 18, "700 to 1350 nm": 5.6}, "mean_interband_ε2_from_800_to_2500_nm": 12}, "structure": {"cell": {"a": 5.336}, "sites": [["Ba", "3c", 0, 0.5, 0.5], ["Si", "1a", 0, 0, 0], ["O", "1b", 0.5, 0.5, 0.5]], "relaxed_in": "r²SCAN+rVV10", "starting_structure": "a calculated one from the Materials Project"}, "ground_state": {"method": "r²SCAN+rVV10", "program": "dft", "energy_above_hull_meV_per_atom": 35, "magnetic_order": "none"}, "notes_on_the_results": {"notes": ["In this method it is a semimetal, whose few free carriers depend on how the Fermi level is smeared. Their plasma energy comes out about 0.4 eV, which is too rough to count as a value, and the plasmon gets none either.", "Up to 8 eV, the mean ε₂ of the transitions between bands has local peaks of 13 at 2.0 eV, 9.8 at 3.4 eV and 6.9 at 4.6 eV. It is already over 1 at 0.3 eV, the lowest energy that is looked at, so no onset is given.", "Between 0.5 and 5 eV, a small sphere of it in water absorbs with its most prominent peak at 4.16 eV, where its cross-section for each volume is 66 μm² per μm³ and ε is −0.65 + 5.1i. By 5 eV that cross-section has risen further, to 126. The sphere's plasmon needs ε₁ near −3.5 and a small ε₂.", "The remaining notes are on the crystal's structure and ground state.", "The crystal lies 35 meV per atom above another structure of this formula, one from the Materials Project in space group Pnma.", "The ground state's bands, in r²SCAN+rVV10, touch or overlap only slightly, and that functional can close a real gap."]}, "run_times": {"this_property": ["r²SCAN+rVV10 single point with independent-particle optics (5 atoms, 500 k-points, 57 empty bands, k·p interpolation between the k-points): 3.7 min on 4 vCPUs (AMD EPYC)."]}}